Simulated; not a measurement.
{"formula": "Cs2SnI6", "space_group": "Fm-3m", "property": "the optical frequencies, with the atoms that move in each", "method": {"name": "lattice dynamics at Γ, starting from the crystal as relaxed in revPBE+D3", "program": "our DFT code", "run_in": "revPBE+D3", "as_run": ["Our DFT code calculated the vibrations at Γ by perturbation theory in revPBE+D3, for the relaxed crystal."], "in_general": "The harmonic frequencies at the zone centre of the primitive cell are calculated in the ground state's own method and magnetic order, for a metal or an insulator. They leave out the longitudinal shift, anharmonicity and the rest of the zone, so they can't show that a crystal is stable. Against 15 or more crystals' measurements, r²SCAN's and HSE06's highest frequency was typically 2 or 3% off, more if soft. Our DFT code gives the force constants, or VASP the forces on displaced atoms, from which our own scripts take them. The scripts impose the crystal's symmetry and the acoustic sum rule, and find the modes."}, "notes": ["Our DFT code calculated the vibrations at Γ by perturbation theory in revPBE+D3, for the relaxed crystal."], "caution": "Some of these results are doubtful; see the notes after them.", "structure": {"cell": {"a": 11.697}, "sites": [["Cs", "8c", 0.25, 0.25, 0.25], ["Sn", "4a", 0, 0, 0], ["I", "24e", 0.2479, 0, 0]], "relaxed_in": "revPBE+D3", "starting_structure": "a measured one from the Crystallography Open Database"}, "values": {"lowest_optical_vibration_at_Γ_in_cm⁻¹": 12, "highest_vibration_at_Γ_without_the_longitudinal_shift_in_cm⁻¹": 155}, "notes_on_the_results": {"notes": ["Optical vibrations at Γ in cm⁻¹, each with the element that has the largest share of its kinetic energy: 12 (×3, 100% I), 36 (×3, 92% Cs), 42 (×3, 75% Cs), 50 (×3, 100% I), 73 (×3, 92% I), 79 (×3, 84% I), 90 (×2, 100% I), 119 (100% I), 155 (×3, 70% Sn). In a polar crystal these are the transverse frequencies.", "The lowest frequency is too near zero to tell whether the crystal would distort, since for such a vibration a real one under 20 cm⁻¹ can't be told from an imaginary one.", "Each element's frequency in cm⁻¹, if one of its atoms moved in every primitive cell, all in step, with the other atoms held, as a root mean square over sites and directions: Cs 39, Sn 133 and I 71. The root mean square of all the frequencies at Γ, with the three acoustic ones as zero, is 75 cm⁻¹."], "on_the_method": {"caveats": ["The lowest frequency is too near zero to tell whether the crystal would distort, since for such a vibration a real one under 20 cm⁻¹ can't be told from an imaginary one."]}}, "run_times": {"this_calculation": ["Our DFT code, revPBE+D3 DFPT Γ-point phonons with their ground state (9 atoms, 6×6×6 k-mesh): 3.0 min on 16 vCPUs (Intel Xeon)."]}}